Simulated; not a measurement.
{"formula": "Rb3MnIn3Br8", "space_group": "R-3m", "property": "refractive index and optical absorption", "method": {"name": "r²SCAN+U+rVV10 by independent particles, moved to HSE06's gap, without excitons, local fields, phonons or spin–orbit coupling", "program": "dft", "known_error": "We have no test on magnets, and in our tests on 54 other crystals with direct gaps over 1.2 eV, it missed the refractive index measured below the gap by 3% on average."}, "notes": ["In a magnet one shift for all transitions is crude, and those within an ion's own shell, which colour many such crystals, are missing.", "Spin–orbit coupling, which is left out, may change the gap and this spectrum.", "The onsets share the error of HSE06's gap. We have no test on such magnets, and in our tests on 44 magnetic insulators of 3d metals HSE06 missed the measured gap by 0.7 eV on average.", "Coordinates of k are in the reciprocal axes of the conventional cell.", "The remaining notes are on the crystal's structure and ground state.", "In our tests on five chlorides and bromides, the gap in r²SCAN with a U was up to 1.5 eV too narrow.", "r²SCAN+U+rVV10 can choose the wrong magnetic order, or give one to a crystal that really has none."], "caution": "The crystal's structure or ground state is in some doubt; see the notes after the results.", "structure": {"cell": {"a": 9.289, "c": 23.287}, "sites": [["Rb", "9d", 0.5, 0, 0.5], ["Mn", "3a", 0, 0, 0], ["In", "9e", 0.5, 0, 0], ["Br", "6c", 0, 0, 0.2529], ["Br", "18h", 0.1398, 0.8602, 0.0671]], "relaxed_in": "r²SCAN+U+rVV10 (U = 1.7 eV on Mn)", "starting_structure": "a calculated one from the Alexandria database"}, "values": {"refractive_index_at_long_wavelengths": 1.87, "electronic_permittivity": 3.49, "refractive_index_at_589_nm": 1.94, "refractive_index_at_589_nm_by_polarisation": {"across c": 1.96, "along c": 1.91}, "birefringence_at_long_wavelengths": 0.044, "birefringence_at_589_nm": 0.051, "abbe_number": 16, "onset_of_direct_absorption_at_1_per_μm_eV": 3.85, "onset_above_band_gap_eV": 0.43, "onset_of_direct_absorption_at_10_per_μm_eV": 4.25, "direct_absorption_at_589_nm_per_μm": 0, "efficiency_of_an_ideal_solar_cell_0.5_μm_thick_by_direct_absorption_percent": 0.2}, "ground_state": {"method": "r²SCAN+U+rVV10", "program": "dft", "energy_above_hull_meV_per_atom": 76, "magnetic_order": "ferromagnetic", "kind_of_order_is_decided_in_this_method": false}, "notes_on_the_results": {"notes": ["Every transition is moved up by 0.56 eV, which makes the least direct gap 3.67 eV, as in HSE06. The band gap in HSE06 is 3.43 eV, and without a phonon or the flip of a spin nothing is absorbed between the two.", "The transition across r²SCAN+U+rVV10's least direct gap, at the zone-boundary point k = (0, 0, 1.5), is weak: its Kane energy 2|p|²/m is 0.04 eV, as a mean over polarisations (0.06 across c and 0.00 along c). That is summed over the 2 transitions within about 0.03 eV of the lowest. The first transition at that point whose mean Kane energy is 1 eV or more lies 0.59 eV higher.", "Some polarisation reaches 1 per μm at 3.78 eV, and at 4.03 eV all of them do, a spread of 0.25 eV. By axis, it is first reached at 4.03 eV across c and 3.78 eV along c.", "Up to 11 eV, the mean ε₂, smoothed by 0.1 eV, has peaks of 3.2 at 4.5 eV, 6.2 at 5.8 eV, 4.0 at 7.4 eV and 2.6 at 9.3 eV.", "The remaining notes are on the crystal's structure and ground state.", "The magnetic order is undecided, since the lowest states are too close to rank with confidence. The spins lie 9.3 Å or more apart and hardly couple, so they would be paramagnetic at all but the lowest temperatures."]}, "run_times": {"this_property": ["HSE06 single point with band energies (15 atoms, 16 k-points, bands at 2 k-points, spin-polarised): 58 s on 16 vCPUs (Intel Xeon).", "r²SCAN+U+rVV10 single point with independent-particle optics (15 atoms, 4×4×4 k-mesh, 173 bands, k·p interpolation between the k-points, spin-polarised): 54 s on 16 vCPUs (Intel Xeon).", "r²SCAN+U+rVV10 single point with independent-particle optics (15 atoms, 4×4×4 k-mesh, 1 k-point for the optics, 44 empty bands, spin-polarised): 48 s on 16 vCPUs (Intel Xeon).", "Together these used 43 vCPU-minutes."]}}